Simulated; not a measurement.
{"formula": "Y2Ir4GaSn3", "space_group": "P-4m2", "property": "optical response and colour of a metal", "method": {"name": "r²SCAN", "program": "dft", "known_error": "In our tests on 21 metals, its reflectance near 633 nm missed the measured one by 4 percentage points in the median, but by 19 to 28 in copper, TiN and AuAl₂, and in an earlier test by 38 in VN."}, "notes": ["The spectrum is that of independent particles, without local fields or spin–orbit coupling. The free electrons' damping isn't calculated, but taken as 0.1 eV. The transitions between bands are smeared by 0.1 eV, and their lifetimes, which would smooth peaks and dips, are left out.", "A reflectance is a flat surface's at normal incidence, and the colour is that of its mirror reflection in daylight. They and ε are means over polarisations. The film is free-standing and has that mean ε, and the sunlight is AM1.5G. The sphere is far smaller than the wavelength, and a value for a range is a mean over photon energy.", "The lowest plasmon is taken as the first energy at which ε₁ rises through zero with an ε₂ under 2, or under 5 if that zero is sharp. The strongest peak of energy loss can lie far higher. Over 8 eV ε₁ often grazes zero, so the plasmon can be many eV wide, and another zero could have counted. Its energy hasn't been tested against measurement."], "values": {"unscreened_plasma_energy_of_free_electrons_eV": 3.76, "least_unscreened_plasma_energy_over_polarisations_eV": 2.88, "polarisation_of_plasmon_and_onset": "across c", "lowest_plasmon_eV": 16.98, "interband_onset_eV": null, "reflectance_percent": {"450 nm": 45, "550 nm": 50, "633 nm": 50, "650 nm": 51}, "permittivity_at_633_nm": {"ε1": 0.6, "ε2": 16}, "interband_ε2": {"0.5 eV": 54, "0.75 eV": 41, "1 eV": 27, "1.25 eV": 24, "1.5 eV": 20, "2 eV": 16, "3 eV": 12, "5 eV": 8.1}, "colour_CIELAB": {"L*": 76, "a*": -2, "b*": 4, "C*": 4}, "sunlight_absorbed_by_an_opaque_piece_percent": 44, "daylight_through_a_10_nm_film_percent": 28, "width_of_hyperbolic_range_eV": 0.0, "absorption_of_a_small_sphere_in_water_um2_per_um3": {"400 to 700 nm": 18, "700 to 1350 nm": 6.2}, "mean_interband_ε2_from_800_to_2500_nm": 31}, "structure": {"cell": {"a": 4.307, "c": 10.923}, "sites": [["Y", "2g", 0, 0.5, 0.2514], ["Ir", "1a", 0, 0, 0], ["Ir", "1b", 0.5, 0.5, 0], ["Ir", "2g", 0, 0.5, 0.6316], ["Ga", "1c", 0.5, 0.5, 0.5], ["Sn", "1d", 0, 0, 0.5], ["Sn", "2g", 0, 0.5, 0.8655]], "relaxed_in": "r²SCAN", "starting_structure": "a guess, made by putting other elements into a known structure and scaling its cell"}, "ground_state": {"method": "r²SCAN", "program": "dft", "energy_above_hull_meV_per_atom": 104, "magnetic_order": "none"}, "notes_on_the_results": {"notes": ["The free electrons' plasma energy is 3.76 eV (4.1 across c and 2.9 along c). The plasmon is given for light polarised across c, where the crystal conducts best. That polarisation's ε₁ first rises through zero at 1.08 eV, but with an ε₂ of 17 that is too damped to count as a plasmon. The lowest zero that is sharp, or has little loss, is the plasmon at 16.98 eV.", "For light polarised across c, the ε₂ of the transitions between bands is already over 1 at 0.3 eV, the lowest energy that is looked at, so no onset is given. A clear window, in which it stays under 1 just above the plasmon, is looked for only where the plasmon lies under 5 eV.", "At 633 nm, by axis, ε is 2.2 + 18i across c and −2.7 + 12i along c.", "The absorption of a small sphere of it in water has no strong, clear peak between 0.5 and 5 eV, but rises to 53 μm² per μm³ by 5 eV. The sphere's plasmon needs ε₁ near −3.5 and a small ε₂.", "From 5.94 eV to 6.99 eV, ε₁ is negative for one polarisation and positive for another, and that is the widest of several such stretches. But to count as hyperbolic it has to be larger in size than ε₂ in both, and no such range is 0.05 eV wide. Within that stretch it comes nearest at 6.62 eV, where ε is 0.92 + 6.5i across c and −0.81 + 5.5i along c."]}, "run_times": {"this_property": ["r²SCAN single point with independent-particle optics (10 atoms, 294 k-points, 147-point k-mesh for the optics, 165 bands, k·p interpolation between the k-points): 91 s on 4 vCPUs (AMD EPYC)."]}}